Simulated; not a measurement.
{"subject": "a clean grain boundary", "material": "Ta (bcc)", "boundary": "Σ9 (114)[1-10] symmetric tilt boundary", "method": "Plane-wave PAW DFT in our DFT code, at 0 K, without vibrations or spin–orbit coupling. The cell is a periodic bicrystal of 100 atoms, with two equivalent boundaries about 13 Å apart. r²SCAN relaxed its atoms (to 0.01 eV/Å, from a shaken start in place of the program's test for saddles) and its third vector, with the other two held at r²SCAN's bulk lattice. The boundary's energy is the bicrystal's excess over the perfect crystal, on the same k-points in the plane. The work of separation is the energy to part one boundary into two faces in the same repeat, so it has no plastic work and no larger reconstruction. The faces are as the cut leaves them, and may keep part of the boundary. r²SCAN relaxed the faces on a coarser mesh, and their energy is on the bicrystal's. The values in PBEsol and RPBE are single points on r²SCAN's structures, scaled evenly to each method's own bulk volume. The bicrystal's mesh has 50 k-points, a Gaussian smearing of 0.15 eV is extrapolated to none, and the smooth cutoff's middle is 450 eV in r²SCAN, 450 eV in PBEsol and 450 eV in RPBE. The search for lower electronic states was on for these energies.", "search": "Potentials only proposed the structures. 17,600 trials, many with annealing, varied the grains' slide and the boundary's number of atoms, in repeats of up to 4 coincidence cells. Most ran on the learned potential NEP89, and the learned potential PET-MAD ranked the best. The first two searches, which were independent, ended on the same energy. r²SCAN relaxed 7 candidates, and this is the lowest that ended soundly, or the simplest within 0.003 J/m² plus 0.7% of it. The cut is the weakest that the potential found among 80 flat and wavy ones, with the two weakest compared in r²SCAN.", "lab_check": "This sort missed its lab check, of clean boundaries in metals. The median of three of our higher-energy boundaries stood for a polycrystal. The energies were measured hot, and ours are at 0 K. Works of separation are unchecked.", "our_tests": "These are of samples from all our crystals. Of 62 boundaries searched again, about three times as long and from other seeds, 4 fell by 3 to 5% in energy and no other by over 1%. In 30, grains 1.7 times as thick changed the energy by 1.3% on average (at most 6.5%), and the excess volume by 0.03 Å (10% of its mean). Relaxing 13 again, with no symmetry and the program's own tolerances and test for saddles, left 12 within 0.5%, while one grain of the other transformed. On six, VASP's r²SCAN was within 3% of our DFT code's in the work of separation, and in the energy within 4%, or 0.003 J/m² for a twin of 0.02.", "doubts": ["Some of these results are doubtful; see the notes after them."], "geometry": {"relation": "The upper grain is the lower one turned by 180° about the boundary's normal.", "disorientation_deg": 38.9, "lower_grain's_directions": {"x": "[1-10]", "y": "[22-1]"}, "r²SCAN_lattice_constants_A": [3.305, 3.305, 3.305], "in_series": ["symmetric tilt about [1-10], at 38.9° (the tilt angle, which is 0° on (001))", "the misorientation of the (114) twin, on other planes through [1-10], at 0.0° (the plane's inclination to (114))"]}, "boundary_energy_J_m2": {"r²SCAN": 1.257, "PBEsol": 1.328, "RPBE": 1.159}, "work_of_separation_J_m2": {"r²SCAN": 4.51, "PBEsol": 4.59, "RPBE": 3.86}, "agreement": "The methods agree on the sign of the boundary's energy, and span 13% of r²SCAN's value. The methods agree on the sign of the work of separation, and span 16% of r²SCAN's value.", "r²SCAN_form": {"about": "A bond joins atoms within 3.99 Å. An atom is disturbed if its nearest shells, of twelve or more atoms, lie, as a root mean square, over a tenth of the shortest bond from their places in either grain. A hole's radius is the distance from its middle to the nearest nucleus. Counts are for one boundary.", "excess_volume_A3_per_A2": 0.2, "repeat_in_coincidence_cells": 3, "repeat's_area_A2": 69.5, "the_boundary's_plane_is": "a mirror", "disturbed_atoms_per_nm2": 48.9, "net_bonds_missing_per_nm2": 10.1, "bonds_cut_in_separation_per_nm2": 59.0, "shortest_distances_A": {"bicrystal": {"Ta–Ta": 2.65}, "bulk": {"Ta–Ta": 2.86}}, "roomiest_hole's_radius_A": {"bicrystal": 2.11, "bulk": 1.85}}, "r²SCAN_sites": {"about": "The 12 most disturbed of the boundary's unlike sites, and then the bulk's.", "columns": ["element", "height_over_the_boundary_A", "in_each_repeat", "bonds", "shortest_bond_A", "mean_bond_A", "voronoi_volume_A3", "bader_charge_e"], "rows": [["Ta", 0.0, 2, 12, 2.66, 2.89, 16.6, -0.27], ["Ta", 0.0, 1, 13, 2.77, 3.11, 18.6, -0.4], ["Ta", 0.0, 2, 15, 2.8, 3.19, 20.6, 0.3], ["Ta", 0.0, 1, 13, 2.79, 3.02, 18.4, 0.04], ["Ta", 1.51, 2, 14, 2.65, 3.06, 17.6, -0.04], ["Ta", 0.0, 2, 12, 2.77, 2.9, 16.9, -0.16], ["Ta", 1.57, 4, 13, 2.75, 3.02, 18.2, -0.05], ["Ta", 2.44, 4, 13, 2.74, 2.99, 17.9, 0.06], ["Ta", 2.72, 2, 16, 2.85, 3.17, 19.6, 0.35], ["Ta", 4.09, 2, 13, 2.65, 3.01, 17.5, -0.2], ["Ta", 2.39, 2, 14, 2.77, 3.16, 19.4, -0.04], ["Ta", 2.89, 4, 15, 2.85, 3.17, 19.9, 0.2], ["Ta", "bulk", null, 14, 2.86, 3.05, 18.0, 0.0]]}, "r²SCAN_other_forms": [{"repeat_in_coincidence_cells": 2, "boundary_energy_J_m2": 1.328, "excess_volume_A3_per_A2": 0.33}, {"repeat_in_coincidence_cells": 4, "boundary_energy_J_m2": 1.33, "excess_volume_A3_per_A2": 0.29}], "r²SCAN_structure": {"about": "The relaxed bicrystal, in Cartesian Å. One boundary lies at z = 13.18, and the other at about 0.", "cell": [[7.011, -4.957, 0.0], [7.011, 4.957, 0.0], [0.0, 0.0, 26.365]], "atoms": ["Ta 4.65 -1.36 0.00", "Ta 6.61 0.83 0.00", "Ta 8.02 -3.71 0.00", "Ta 9.34 -1.12 0.00", "Ta 12.09 0.83 0.00", "Ta 9.35 1.74 0.00", "Ta 7.03 3.59 0.00", "Ta 3.67 1.25 0.00", "Ta 2.34 -0.85 1.51", "Ta 6.89 -1.75 1.57", "Ta 4.79 3.21 1.57", "Ta 9.34 0.33 2.39", "Ta 6.88 -4.62 2.43", "Ta 4.80 0.34 2.44", "Ta 9.34 -2.70 2.72", "Ta 7.19 2.39 2.88", "Ta 4.50 -2.56 2.89", "Ta 11.66 -0.28 3.89", "Ta 7.03 -0.28 3.90", "Ta 2.34 -0.25 4.09", "Ta 7.01 -2.98 4.63", "Ta 4.68 1.98 4.64", "Ta 9.35 1.96 4.69", "Ta 9.33 -0.86 5.34", "Ta 6.98 4.12 5.41", "Ta 4.72 -0.83 5.41", "Ta 7.01 1.36 6.18", "Ta 11.67 1.35 6.18", "Ta 2.34 1.40 6.23", "Ta 11.68 -1.40 6.96", "Ta 2.35 -1.35 7.00", "Ta 7.01 -1.36 7.00", "Ta 9.30 0.83 7.77", "Ta 7.05 -4.12 7.78", "Ta 4.69 0.86 7.84", "Ta 4.68 -1.96 8.49", "Ta 9.34 -1.98 8.54", "Ta 7.01 2.98 8.55", "Ta 11.68 0.25 9.09", "Ta 6.99 0.28 9.28", "Ta 2.36 0.28 9.29", "Ta 9.52 2.56 10.30", "Ta 6.83 -2.39 10.30", "Ta 4.68 2.70 10.46", "Ta 9.22 -0.34 10.75", "Ta 7.14 4.62 10.76", "Ta 4.68 -0.33 10.80", "Ta 9.23 -3.21 11.61", "Ta 7.13 1.75 11.61", "Ta 11.68 0.85 11.67", "Ta 9.37 1.36 13.18", "Ta 7.41 -0.83 13.18", "Ta 6.99 -3.59 13.18", "Ta 10.35 -1.25 13.18", "Ta 4.67 -1.74 13.18", "Ta 6.00 3.71 13.18", "Ta 4.68 1.12 13.18", "Ta 1.93 -0.83 13.18", "Ta 11.68 0.85 14.70", "Ta 7.13 1.75 14.75", "Ta 9.23 -3.21 14.75", "Ta 4.68 -0.33 15.57", "Ta 7.14 4.62 15.61", "Ta 9.22 -0.34 15.62", "Ta 4.68 2.70 15.90", "Ta 6.83 -2.39 16.07", "Ta 9.52 2.56 16.07", "Ta 2.36 0.28 17.08", "Ta 6.99 0.28 17.08", "Ta 11.68 0.25 17.27", "Ta 7.01 2.98 17.82", "Ta 9.34 -1.98 17.82", "Ta 4.68 -1.96 17.87", "Ta 4.69 0.86 18.53", "Ta 7.05 -4.12 18.59", "Ta 9.30 0.83 18.60", "Ta 7.01 -1.36 19.36", "Ta 2.35 -1.35 19.37", "Ta 11.68 -1.40 19.41", "Ta 2.34 1.40 20.14", "Ta 11.67 1.35 20.18", "Ta 7.01 1.36 20.18", "Ta 4.72 -0.83 20.95", "Ta 6.98 4.12 20.96", "Ta 9.33 -0.86 21.02", "Ta 9.35 1.96 21.68", "Ta 4.68 1.98 21.73", "Ta 7.01 -2.98 21.73", "Ta 2.34 -0.25 22.27", "Ta 7.03 -0.28 22.47", "Ta 11.66 -0.28 22.47", "Ta 4.50 -2.56 23.48", "Ta 7.19 2.39 23.48", "Ta 9.34 -2.70 23.65", "Ta 4.80 0.34 23.93", "Ta 6.88 -4.62 23.94", "Ta 9.34 0.33 23.98", "Ta 4.79 3.21 24.79", "Ta 6.89 -1.75 24.80", "Ta 2.34 -0.85 24.85"]}, "notes_on_the_results": {"doubts": ["The grains are distorted even in their middles (an atom's neighbours lie up to 0.16 Å from their places), so the two boundaries interact. ", "Its other forms may differ from it only in their grains' thickness.", "In r²SCAN the cleaved cell is spin-polarised."]}, "run_times": ["search for the boundary's low forms, on the learned potential NEP89 (in LAMMPS) and the learned potential PET-MAD, 5 runs: 1,203 to 1,553 s each on 16 vCPUs (AMD EPYC).", "r²SCAN relaxation of the bulk, in our DFT code (1 atoms): 16 s on 16 vCPUs (AMD EPYC).", "r²SCAN relaxation of one form of the boundary, with single points of it and of the perfect crystal, in our DFT code, 3 runs (36 to 100 atoms): 138 to 636 s each on 16 vCPUs (AMD EPYC).", "r²SCAN relaxation of one form of the boundary, with single points of it and of the perfect crystal, in our DFT code, 3 runs (132 to 140 atoms): 498 to 723 s each on 32 vCPUs (AMD EPYC).", "r²SCAN relaxation of one form of the boundary, with single points of it and of the perfect crystal, in our DFT code (34 atoms): 331 s on 8 vCPUs (AMD EPYC).", "search for the boundary's lowest vacancy and self-interstitial, on the search's potentials (100 atoms): 102 s on 16 vCPUs (AMD EPYC).", "r²SCAN relaxation of the boundary's supercell, in our DFT code, 2 runs (100 atoms): 65 to 203 s each on 16 vCPUs (AMD EPYC).", "search for the weakest cut, on the learned potential PET-MAD (100 atoms): 123 s on 16 vCPUs (AMD EPYC).", "r²SCAN relaxation and single point of the cleaved cell, in our DFT code, 2 runs (100 atoms): 4,049 to 5,032 s each on 32 vCPUs (AMD EPYC).", "r²SCAN single points of the bicrystal and the perfect crystal, in our DFT code, 2 runs (100 to 140 atoms): 781 to 1,251 s each on 32 vCPUs (AMD EPYC).", "PBEsol relaxation of the bulk, in our DFT code (1 atoms): 15 s on 16 vCPUs (AMD EPYC).", "PBEsol single points of the bicrystal and the perfect crystal, in our DFT code (100 atoms): 567 s on 16 vCPUs (AMD EPYC).", "PBEsol single point of the cleaved cell, in our DFT code (100 atoms): 699 s on 32 vCPUs (AMD EPYC).", "RPBE relaxation of the bulk, in our DFT code (1 atoms): 19 s on 16 vCPUs (AMD EPYC).", "RPBE single points of the bicrystal and the perfect crystal, in our DFT code (100 atoms): 674 s on 16 vCPUs (AMD EPYC).", "RPBE single point of the cleaved cell, in our DFT code (100 atoms): 566 s on 32 vCPUs (AMD EPYC).", "r²SCAN single points of the bicrystal and the perfect crystal, in our DFT code (74 atoms): 847 s on 16 vCPUs (AMD EPYC)."]}